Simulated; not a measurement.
{"formula": "NaClO4·2H2O", "space_group": "P-1", "property": "Seebeck coefficient against doping and temperature", "of": {"carriers": "electrons"}, "method": {"name": "Boltzmann equation at a constant relaxation time, on r²SCAN's bands with spin–orbit coupling and without rVV10", "program": "The DFT code and BoltzTraP2 26.3.1", "known_error": "In our only tests with gaps over 1 eV in r²SCAN, on three oxides and TiCoSb, whose gaps reach 2.2 eV, it fell short of all 14 measured coefficients, typically by a third."}, "notes": ["BoltzTraP2 interpolated the bands from 154 k-points that symmetry leaves distinct, and misses further points near the edges by about 1 meV.", "Each mass is that of one parabolic band with as many electrons and the same conductivity or Seebeck coefficient.", "The values without an axis are for grains of all orientations side by side. In so low a symmetry the axes are the conductivity's principal ones, which are found anew at each doping and temperature.", "While one sign of carrier conducts, the coefficient depends on how the relaxation time changes with energy, and not on its length. The second set of values has scattering in proportion to the density of states, which in doped crystals missed measurements by more, nearly always falling short, and sometimes had the wrong sign.", "The highest power factor is sought among the dopings of 10¹⁷ to 10²¹ per cm³ that give the coefficient the carriers' own sign, and leave the Fermi level within 0.5 eV of the gap.", "Doping only moves the Fermi level in the static crystal's bands, which is crude at 10²¹ per cm³. Phonon drag and polarons are left out, and whether the crystal can be so doped or so heated isn't calculated.", "The remaining notes are on the crystal's structure and ground state.", "The gap in r²SCAN+rVV10 is typically 20 to 30% too narrow, by our tests."], "caution": "Some of these results are doubtful; see the notes after them.", "structure": {"cell": {"a": 6.012, "b": 6.895, "c": 7.399, "alpha": 63.9, "beta": 84.4, "gamma": 68.81}, "sites": [["Na", "2i", 0.2067, 0.1092, 0.0121], ["H", "2i", 0.1463, 0.6947, 0.3107], ["H", "2i", 0.2711, 0.6107, 0.1544], ["H", "2i", 0.4523, 0.1743, 0.6405], ["H", "2i", 0.4478, 0.929, 0.7257], ["Cl", "2i", 0.2218, 0.6451, 0.7242], ["O", "2i", 0.0303, 0.8432, 0.7263], ["O", "2i", 0.1612, 0.7465, 0.1664], ["O", "2i", 0.1542, 0.5675, 0.5929], ["O", "2i", 0.2816, 0.4581, 0.9269], ["O", "2i", 0.4335, 0.7068, 0.6528], ["O", "2i", 0.4529, 0.0439, 0.7661]], "relaxed_in": "r²SCAN+rVV10", "starting_structure": "a calculated one from the Materials Project"}, "values": {"net_doping_per_cm3": [1e+18, 1e+19, 1e+20, 1e+21], "seebeck_coefficient_microvolt_per_K": {"300 K": [-424, -232, -79, null], "600 K": [-514, -318, -139, null], "900 K": [-568, -370, -183, null]}, "seebeck_coefficient_with_scattering_by_density_of_states_microvolt_per_K": {"300 K": [-375, -188, -53, null], "600 K": [-466, -272, -102, null], "900 K": [-518, -322, -140, null]}, "seebeck_coefficient_by_axis_microvolt_per_K": {"best conducting": {"300 K": [-424, -232, -79, null], "600 K": [-514, -318, -139, null], "900 K": [-568, -370, -184, null]}, "second": {"300 K": [-425, -232, -79, null], "600 K": [-515, -319, -140, null], "900 K": [-568, -371, -184, null]}, "third": {"300 K": [-424, -232, -79, null], "600 K": [-514, -318, -139, null], "900 K": [-567, -370, -183, null]}}, "conductivity_over_relaxation_time_1e18_per_ohm_m_s": {"300 K": [0.048, 0.47, 4.6, null], "600 K": [0.046, 0.46, 4.5, null], "900 K": [0.045, 0.45, 4.4, null]}, "conductivity_over_relaxation_time_by_axis_1e18_per_ohm_m_s": {"best conducting": {"300 K": [0.05, 0.49, 4.8, null], "600 K": [0.048, 0.48, 4.7, null], "900 K": [0.047, 0.47, 4.6, null]}, "second": {"300 K": [0.049, 0.49, 4.7, null], "600 K": [0.048, 0.48, 4.7, null], "900 K": [0.047, 0.47, 4.6, null]}, "third": {"300 K": [0.044, 0.44, 4.3, null], "600 K": [0.043, 0.43, 4.2, null], "900 K": [0.042, 0.42, 4.1, null]}}, "fermi_level_above_the_conduction_band_bottom_eV": {"300 K": [-0.06, 0.0, 0.13, null], "600 K": [-0.18, -0.06, 0.11, null], "900 K": [-0.32, -0.14, 0.08, null]}, "conductivity_mass_in_electron_masses": {"300 K": [0.59, 0.59, 0.61, null], "600 K": [0.61, 0.61, 0.62, null], "900 K": [0.62, 0.62, 0.63, null]}, "seebeck_mass_in_electron_masses": {"300 K": [0.58, 0.59, 0.59, null], "600 K": [0.59, 0.59, 0.59, null], "900 K": [0.59, 0.59, 0.6, null]}, "highest_power_factor_over_relaxation_time_1e10_W_per_m_K2_s": {"300 K": 3.2, "600 K": 8.8, "900 K": 16}, "doping_at_that_power_factor_per_cm3": {"300 K": 4e+19, "600 K": 1e+20, "900 K": 2e+20}, "seebeck_coefficient_at_that_power_factor_microvolt_per_K": {"300 K": -128, "600 K": -134, "900 K": -135}, "gap_of_these_bands_eV": 6.31}, "ground_state": {"method": "r²SCAN+rVV10", "program": "dft", "energy_above_hull_meV_per_atom": 32, "magnetic_order": "none"}, "notes_on_the_results": {"notes": ["The bands have a gap of 6.31 eV, against a gap of 6.32 eV without spin–orbit coupling.", "Within 0.3 eV of their bottom, the conduction bands have minima at Γ (one valley).", "A null Seebeck coefficient at one doping is where the Fermi level would lie over 0.5 eV beyond the gap, which wasn't calculated."]}, "run_times": {"this_property": ["r²SCAN single point (24 atoms, 48 k-points): 15 s on 4 vCPUs (AMD EPYC).", "r²SCAN single point (24 atoms, 150 k-points): 11 s on 16 vCPUs (AMD EPYC).", "r²SCAN single point with band energies, 2 runs (24 atoms, 48 k-points): 6 s (bands at 15 k-points) and 9 s (bands at 155 k-points) on 16 vCPUs (AMD EPYC).", "r²SCAN+SOC single point with band energies, 3 runs (24 atoms, 48 k-points): from 21 s (bands at 76 k-points) to 29 s (bands at 7 k-points) on 16 vCPUs, summing to 74 s.", "BoltzTraP2, band interpolation and Boltzmann transport (24 atoms, 11 bands, 154 irreducible k-points): 7 s on 4 vCPUs (AMD EPYC).", "BoltzTraP2, band interpolation and search for valleys (24 atoms, 11 bands, 154 irreducible k-points): 4 s on 4 vCPUs (AMD EPYC).", "Together these used 28 vCPU-minutes."]}}